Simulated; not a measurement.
{"formula": "Na3ThPu2Se6", "space_group": "C2/m", "property": "orbital make-up of the electronic states", "method": {"name": "r²SCAN+rVV10, with Löwdin's projections of the states", "program": "our DFT code", "known_error": "In our tests on 61 crystals, our DFT code and VASP agreed within 0.05 eV on a centre and 1 point on a share nine times in ten, but another choice of orbitals often changes a share by 10 to 60% of itself, and typically moves a centre by 0.1 eV, or by 0.3 for an early metal's d and 0.7 for a metal's p."}, "notes": ["Our DFT code projects the states on free atoms' orbitals, made orthogonal by Löwdin's method, and our own script averages over energy, so counts and shares are approximate.", "A shell's centre is the mean energy of the middle 80% of its filled states, over all its element's atoms, and its marks are the means around their 10% and 90% points. Its count includes its share of the bonds, so a formally empty shell has one too.", "Energies are from the Fermi level, and states are counted down to −12 eV, or −17 for Th 6d, Pu 6d and Se 4p. A shell may have gaps between its marks, so its centre is a mean and needn't be a level. Weight in a distant band can pull a mark far out, and the centre too.", "In reality the 5f states of Pu are much changed by spin–orbit coupling and by correlation, which are left out, so their figures are only a rough guide.", "Densities of states are of both spins, and are converged to about 5%, except beside narrow peaks and in dips. Those at the Fermi level are averaged over about 0.1 eV, so beside a steep edge they take in its tail.", "The rest of the states lies in shells that aren't named, such as most elements' outer s, or in no orbital, as between the atoms. Most metals' empty p shells aren't projected on, so their neighbours' counts and shares take in part of that weight.", "The d shells of Th and Pu are wide enough to take in part of the neighbours' states, so their weight in the filled states and at the Fermi level can be too high.", "The f shell of Th is empty in the free atom, so its count is mixed in from other states, and its weight in the filled states and at the Fermi level depends much on the projection.", "These states are calculated without spin–orbit coupling, which would split Se 4p, Th 5f and Th 6d.", "The remaining notes are on the crystal's structure and ground state.", "A partly filled 5f shell has several states in r²SCAN, and a calculation can end in one that is up to 0.1 eV per atom above the lowest, with another gap and another ranking of the magnetic orders. In our tests, r²SCAN's volumes for metals with moments on plutonium ran from 6% too small to 10% too large.", "The ground state's moments on plutonium are the spins alone, without the orbital moments that spin–orbit coupling brings. The real moments on plutonium, and their order, may be quite different, and in many such metals they vanish.", "r²SCAN+rVV10 can give a metal moments that are too large, or that the real one lacks, and can choose the wrong order."], "caution": "The crystal's structure or ground state is in some doubt; see the notes after the results.", "values": {"filled_shells": {"Th 6d": {"electrons_per_atom": 2.3, "centre_eV": null, "lower_mark_eV": null, "upper_mark_eV": -2.7}, "Th 5f": {"electrons_per_atom": 0.6, "centre_eV": -3.1, "lower_mark_eV": -4.2, "upper_mark_eV": -1.6}, "Pu 6d": {"electrons_per_atom": 1.9, "centre_eV": null, "lower_mark_eV": null, "upper_mark_eV": -2.9}, "Pu 5f": {"electrons_per_atom": 5.6, "centre_eV": -0.91, "lower_mark_eV": -2.0, "upper_mark_eV": -0.3}, "Se 4p": {"electrons_per_atom": 4.7, "centre_eV": -3.73, "lower_mark_eV": -4.9, "upper_mark_eV": -2.9}}, "states_at_the_fermi_level_per_eV_per_atom": 0.69, "mean_states_per_eV_per_atom_in_ranges_from_the_fermi_level": {"−1.5 to 0 eV": 0.61, "−0.3 to 0 eV": 0.29, "0 to 0.3 eV": 0.38, "0 to 1.5 eV": 0.71}, "shares_at_the_fermi_level_percent": {"Pu 5f": 85, "Pu 6d": 5, "Th 6d": 4, "Se 4p": 3, "Th 5f": 2, "the rest": 2}, "states_at_the_fermi_level_per_eV_per_atom_of_its_element": {"Th 6d": 0.37, "Th 5f": 0.13, "Pu 6d": 0.19, "Pu 5f": 3.53, "Se 4p": 0.039}}, "structure": {"cell": {"a": 7.348, "b": 12.794, "c": 7.272, "beta": 109.82}, "sites": [["Na", "2a", 0, 0, 0], ["Na", "4g", 0, 0.3314, 0], ["Th", "2d", 0, 0.5, 0.5], ["Pu", "4h", 0, 0.1666, 0.5], ["Se", "4i", 0.2501, 0, 0.7386], ["Se", "8j", 0.2439, 0.336, 0.74]], "relaxed_in": "r²SCAN+rVV10", "starting_structure": "a calculated one from the Alexandria database"}, "ground_state": {"method": "r²SCAN+rVV10", "program": "our DFT code", "energy_above_hull_meV_per_atom": 8, "magnetic_order": "ferromagnetic", "kind_of_order_is_decided_in_this_method": false}, "notes_on_the_results": {"notes": ["Part of Th 6d lies far down, among the s bands, which pull its lower mark down to −12.5 eV, and can pull its centre too, which comes out at −4.92 eV, so neither is given as a value.", "Part of Pu 6d lies far down, among the s bands, which pull its lower mark down to −13.8 eV, and can pull its centre too, which comes out at −5.46 eV, so neither is given as a value.", "Within 1.5 eV of the Fermi level the density of states, per eV and atom and averaged over about 0.1 eV, is highest (2.61) at the upper end of that range. Unaveraged, it is under 0.002, as in a gap or a very light band, from about −0.43 to −0.13 eV.", "The remaining notes are on the crystal's structure and ground state.", "The magnetic order is undecided, since the lowest states are too close to rank with confidence.", "The ground state's Fermi level lies about 0.1 eV above a gap of about 0.3 eV, with 1 electron between them for every 12 atoms. DFT can miss strong correlation in the 5f bands of plutonium, so the real states at the Fermi level may be quite different."]}, "run_times": {"this_property": ["Our DFT code, r²SCAN+rVV10 single point with density of states (12 atoms, 180 k-points, 1,210-point k-mesh for the density of states, spin-polarised): 5.3 min on 16 vCPUs (Intel Xeon)."]}}